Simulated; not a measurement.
{"formula": "CdTe", "space_group": "P6_422", "property": "point defect", "of": {"defect": "I on Te's site"}, "method": {"name": "HSE06 supercell at one k-point, with the atoms held where r²SCAN+rVV10 left them after a search in PBEsol, and corrected for its size", "program": "VASP 6.6.1, with our DFT code for the band gap and the permittivities, and pydefect 0.10.1 for the correction"}, "notes": ["Charges from +1 to −1 were calculated, in a supercell of 54 atoms whose images lie 13.0 Å apart. There, at one mean-value k-point, away from Γ, VASP relaxed eleven defect structures with PBEsol, and then, with r²SCAN+rVV10, the best at each charge that the defect held. A relaxation stops, often at its first step in the second functional, once it is predicted to gain under 4 meV more in the first or 8 meV in the second, and that gain is counted. One that runs out of steps may have up to 50 meV left. The size correction (after Kumagai and Oba) uses a static permittivity of 17.2 to 17.9 by axis.", "Only the nearest neighbours are listed, so longer bonds may be left out.", "A shallow level's depth isn't the hybrid's own, since the model takes its mass and permittivity from the study in r²SCAN.", "The remaining notes are on the crystal's structure and ground state.", "A real form can lie above another if it is made at high pressure or temperature. DFT can also misrank two forms, as r²SCAN puts rutile above anatase, and hcp Co above bcc.", "Without spin–orbit coupling, a narrow gap in r²SCAN+rVV10 of a compound of Sb, Te, Hg or Tl can be too wide as well as too narrow."], "caution": "Some of these results are doubtful; see the notes after them.", "values": {"host_band_gap_eV": 0.92, "stable_charges": [1, 0], "transition_levels": [{"charges": "+1/0", "above_valence_band_eV": 0.92, "below_conduction_band_eV": 0.0, "kind": "shallow donor"}]}, "measured": ["Measured on CdTe (F-43m): defect level below the conduction band 14 meV, or 0.014 eV (for I, donor, Te site, photoluminescence).", "Measured on CdTe (F-43m): defect level below the conduction band 14.8 meV (for I, donor, Te site, Hall effect).", "Measured on CdTe (F-43m): defect level below the conduction band 14 meV (for I, donor, Te site, photoluminescence).", "Measured on CdTe (F-43m): defect level below the conduction band 14.8 meV, or 0.0148 eV (for I, donor, Te site, Hall effect)."], "structure": {"cell": {"a": 4.526, "c": 10.426}, "sites": [["Cd", "3c", 0.5, 0, 0], ["Te", "3d", 0.5, 0, 0.5]], "relaxed_in": "r²SCAN+rVV10", "starting_structure": "a calculated one from the Materials Project"}, "ground_state": {"method": "r²SCAN+rVV10", "program": "our DFT code", "energy_above_hull_meV_per_atom": 72, "magnetic_order": "none"}, "notes_on_the_results": {"notes": ["VASP then ran HSE06 on two of the defect's structures and on the perfect cell, with the atoms held. Those are the states that were stable in r²SCAN or might become so, and the hybrid hasn't tested any other charge. The valence-band top is the perfect cell's highest level, moved by r²SCAN's step from its k-point to the true top, and the gap of 0.9 eV is HSE06's by our DFT code. These values leave out spin–orbit coupling, which narrows the ground state's gap by 0.09 eV.", "As the Fermi level rises through the gap, the defect's charge goes from +1 to 0. (+1/0) is shallow: no deeper state of its electron was found, and a hydrogen-like model with a calculated band mass of 0.089 free-electron masses binds it by under 0.01 eV. No negative state was found to be stable in the gap.", "Counting from the valence-band top, the study from r²SCAN+rVV10's energies, in the same gap, has (+1/0) shallow, under 0.01 eV from the conduction-band bottom by a hydrogen-like model.", "At a charge of +1, it has 4 Cd at 3.08 to 3.15 Å, where Te had 4 Cd at 2.85 Å.", "At a charge of −1 the extra electrons spread widely from each of the search's usual starting structures that settled in PBEsol, whose conduction band lies too low. So four distorted starting structures were relaxed again at a k-point where that band lies 0.36 eV higher. The lowest structure that kept those electrons localised wasn't the best at that charge back at the usual k-point. A DX centre isn't ruled out.", "The remaining notes are on the crystal's structure and ground state.", "The crystal's relaxation began in space group P3_121 with 6 atoms in the primitive cell, and ended within 0.03 Å of the higher symmetry of space group P6_422.", "The crystal lies 72 meV per atom above another structure of this formula, a measured one (COD 9008840) in space group F-43m."], "on_the_method": {"known_error": "Twenty donors' levels were 0.13 eV from measured ones on average, but the eight deeper than 0.1 eV were 0.3 off and the worst 1.2."}}, "run_times": {"this_property": ["Our DFT code, r²SCAN single point, 2 runs (6 atoms): 9 s (75 k-points) and 12 s (243 k-points) on 4 vCPUs (AMD EPYC).", "Our DFT code, r²SCAN single point with band energies, 2 runs (6 atoms, 144 k-points): 11 s (bands at 6 k-points) and 19 s (bands at 70 k-points) on 4 vCPUs (AMD EPYC).", "Our DFT code, HSE06 single point with band energies (6 atoms, 72 k-points, bands at 1 k-point): 45 s on 16 vCPUs (AMD EPYC).", "Our DFT code, r²SCAN single point with band energies (6 atoms, 144 k-points, bands at 4 k-points): 11 s on 4 vCPUs (AMD EPYC).", "Our DFT code, r²SCAN DFPT Γ-point phonons, permittivity and Born charges with their ground state (6 atoms, 144 k-points, further k-points of its own for the field's response): 56 s on 16 vCPUs (AMD EPYC).", "pydefect, finite-size charge corrections, 12 runs: 2 to 3 s each on 4 vCPUs (AMD EPYC), summing to 30 s.", "Its runs, timed or not, include those on the perfect crystal, and the semilocal search for the defect's structures."]}}